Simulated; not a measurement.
{"formula": "La5Tl3", "space_group": "I4/mcm", "property": "surface energy and work function", "of": {"face": "(1 0 0)", "termination": "La, with Tl at 0.75 Å beneath it as cut"}, "method": {"name": "r²SCAN on a slab", "program": "dft", "known_error": "In our r²SCAN tests on four faces of Fe and Ni, work functions were 0.25 to 1.0 eV too low, and Fe's mean surface energy matched measurement; other magnets' are untested."}, "notes": ["The slab was started in the crystal's magnetic order, and no other was tried at the face.", "The surface stress is rough: in our test on one face of a metal, it went from 0.8 to 1.9 N/m with the mesh and the thickness.", "The cut breaks 19.3 La–Tl (3.33 to 3.70 Å) and 14.5 La–La (3.53 to 4.13 Å) bonds per nm², for the two new faces together.", "The slab is bare and stoichiometric. A learned potential (PET-OMat) chose its cut and starting positions, from which r²SCAN relaxed it. A reconstruction may have been missed, and no other thickness was tried.", "The values leave out spin–orbit coupling.", "The remaining notes are on the crystal's structure and ground state.", "r²SCAN can give a metal moments that are too large, or that the real one lacks, and can choose the wrong order."], "structure": {"cell": {"a": 12.863, "c": 6.439}, "sites": [["La", "4b", 0, 0.5, 0.25], ["La", "16k", 0.0879, 0.2179, 0], ["Tl", "4a", 0, 0, 0.25], ["Tl", "8h", 0.1596, 0.6596, 0]], "relaxed_in": "r²SCAN", "starting_structure": "a calculated one from the Materials Project", "slab": {"atoms": 32, "thickness_A": 12.9, "surface_cell": {"a": 6.44, "b": 12.86, "gamma": 90.0}}}, "values": {"surface_energy_J_per_m2": 0.91, "work_function_eV": 3.2, "tensile_surface_stress_averaged_over_directions_N_per_m": -0.2, "outer_atoms_move_out_from_slab_middle_A": {"La": -0.34}}, "ground_state": {"method": "r²SCAN", "program": "dft", "energy_above_hull_meV_per_atom": 0, "magnetic_order": "ferromagnetic"}, "run_times": {"this_property": ["The learned potential PET-OMat, first guess at the structure, which DFT may not use (16 atoms): 8 s on 4 vCPUs (AMD EPYC).", "The learned potential PET-OMat, screening and relaxations of candidate slabs, 3 runs (at most 96 atoms): from 86 s (1 face) to 5.8 min (12 faces) on 16 vCPUs (AMD EPYC), summing to 8.6 min.", "r²SCAN relaxation in a fixed cell, 6 runs (32 atoms, spin-polarised, cell with vacuum): from 16 min (18 k-points, 4 steps) to 4.7 h (36 k-points, 5 steps) on 16 vCPUs, summing to 10 h.", "r²SCAN single point, 8 runs (spin-polarised): from 3.4 min (16 atoms, 432 k-points) to 1.8 h (32 atoms, 81 k-points, cell with vacuum) on 16 vCPUs (AMD EPYC), summing to 2.8 h.", "r²SCAN single point (16 atoms, 648 k-points, spin-polarised): 8.8 min on 32 vCPUs (Intel Xeon).", "r²SCAN relaxation in a fixed cell, with its SCF unconverged, 2 runs (64 atoms, 12 k-points, spin-polarised, cell with vacuum): 25 min to 1.9 h each on 32 vCPUs (AMD EPYC).", "r²SCAN relaxation in a fixed cell, out of memory (64 atoms, 12 k-points, spin-polarised, cell with vacuum): 5 s on 32 vCPUs (Intel Xeon).", "Together these used 290 vCPU-hours.", "These runs were for 4 cuts of its faces together."]}}